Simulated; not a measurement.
{"formula": "S2I2O11", "space_group": "Pna2_1", "property": "relaxed structure and formation energy", "method": {"name": "r²SCAN+rVV10", "program": "dft", "known_error": "On layered crystals in our tests, it missed measured formation enthalpies by 0.08 eV per atom and volumes by 1.9% on average. Its competing phases and elements may have used any of our builds. Put on one zero, their energies agreed within 0.13 meV per atom in nine of ten, but about one magnetic run in fifty ended in another state."}, "notes": ["A learned potential took the relaxation's first steps, and DFT finished it. No distortion of lower symmetry was looked for, except any that an order of spins or orbitals brings, so the crystal may be unstable against one.", "The values with spin–orbit coupling rest on a further run, with no atom moved. All the others leave it out.", "The hull is built from a list of measured and predicted phases of these elements, in the same method. Most of those were relaxed by a learned potential and then loosely by DFT, which in a few left the potential's cell as it was.", "A label such as S1 counts that element's sites, in the structure's order.", "A real form can lie above another if it is made at high pressure or temperature. DFT can also misrank two forms, as r²SCAN puts rutile above anatase, and hcp Co above bcc.", "The gap in r²SCAN+rVV10 is typically 20 to 30% too narrow, by our tests.", "With spin–orbit coupling a gap in r²SCAN+rVV10 is usually too narrow, so it needn't be nearer the real one than the gap without."], "caution": "Some of these results are doubtful; see the notes after them.", "structure": {"cell": {"a": 18.179, "b": 4.514, "c": 10.441}, "sites": [["S", "4a", 0.0981, 0.0293, 0], ["S", "4a", 0.153, 0.0141, 0.2526], ["I", "4a", 0.0474, 0.7747, 0.6901], ["I", "4a", 0.1985, 0.6884, 0.5638], ["O", "4a", 0.0458, 0.1637, 0.6893], ["O", "4a", 0.0497, 0.2613, 0.0537], ["O", "4a", 0.0584, 0.8084, 0.9271], ["O", "4a", 0.0901, 0.1512, 0.3102], ["O", "4a", 0.0915, 0.7134, 0.5231], ["O", "4a", 0.1241, 0.8353, 0.1245], ["O", "4a", 0.154, 0.7239, 0.7314], ["O", "4a", 0.1624, 0.1553, 0.9424], ["O", "4a", 0.1889, 0.7802, 0.3227], ["O", "4a", 0.2047, 0.2366, 0.2009], ["O", "4a", 0.2059, 0.302, 0.5493]], "relaxed_in": "r²SCAN+rVV10", "before_relaxation": {"source": "a calculated one from the Materials Project", "space_group": "Pna2_1", "cell": {"a": 18.235, "b": 4.564, "c": 10.51}, "sites": [["S", "4a", 0.0981, 0.0307, 0], ["S", "4a", 0.1527, 0.017, 0.2515], ["I", "4a", 0.0479, 0.7825, 0.6886], ["I", "4a", 0.1988, 0.6954, 0.5647], ["O", "4a", 0.0459, 0.1663, 0.6894], ["O", "4a", 0.0482, 0.2545, 0.0529], ["O", "4a", 0.0605, 0.8112, 0.9264], ["O", "4a", 0.0901, 0.1545, 0.3066], ["O", "4a", 0.0925, 0.7244, 0.5237], ["O", "4a", 0.1245, 0.8409, 0.1239], ["O", "4a", 0.1541, 0.7332, 0.7301], ["O", "4a", 0.1616, 0.1612, 0.945], ["O", "4a", 0.1875, 0.7872, 0.3223], ["O", "4a", 0.205, 0.2346, 0.2009], ["O", "4a", 0.2049, 0.3138, 0.5499]]}}, "values": {"formation_energy_eV_per_atom": -0.8, "energy_above_hull_meV_per_atom": 8, "cohesive_energy_eV_per_atom": 3.49, "band_gap_eV": 3.41, "gap_is_direct": false, "least_direct_gap_eV": 3.43, "density_g_per_cm3": 3.83, "volume_Å3_per_atom": 14.28, "magnetic_order": "none", "formation_energy_with_spin_orbit_eV_per_atom": -0.792, "band_gap_with_spin_orbit_eV": 3.31, "least_direct_gap_with_spin_orbit_eV": 3.32, "dimensions_of_bonding": 3, "is_polar": true, "nearest_neighbours_Å": {"S–O": 1.43, "I–O": 1.76}, "neighbours": {"S1 and S2": "4 O at 1.43 to 1.65 Å", "I1": "5 O (3 at 1.76 to 2.00 and 2 at 2.27 to 2.49 Å)", "I2": "4 O (3 at 1.76 to 1.99 and 1 at 2.28 Å)", "O1 and O11": "1 I at 1.76 Å", "O2, O3 and O10": "1 S at 1.45 to 1.48 Å and 1 I at 2.27 to 2.49 Å (S–O–I 127 to 131°)", "O4, O8 and O9": "1 S at 1.43 to 1.44 Å", "O5 and O7": "2 I at 1.93 to 2.00 Å (103° apart)", "O6": "2 S at 1.64 and 1.65 Å (118° apart)"}, "lowest_mixture_of_other_formulas": [{"formula": "S4I2O15", "space_group": "P1", "share_of_atoms": 0.7, "formation_energy_eV_per_atom": -1.007, "structure_is_from": "the Materials Project"}, {"formula": "I2O5", "space_group": "P2_1/c", "share_of_atoms": 0.233, "formation_energy_eV_per_atom": -0.289, "structure_is_from": "the Materials Project"}, {"formula": "O2", "space_group": "C2/m", "share_of_atoms": 0.067, "formation_energy_eV_per_atom": -0.068, "structure_is_from": "the Materials Project"}], "energy_above_that_mixture_meV_per_atom": -24}, "notes_on_the_results": {"notes": ["Through its 4 O, S1 shares corners with 1 S (S–O–S 118°) and 2 I. Through its 4 O, S2 shares corners with 1 S (S–O–S 118°) and 1 I. Through its 5 O, I1 shares an edge with 1 I, and corners with 2 S. Through its 4 O, I2 shares an edge with 1 I, and a corner with 1 S.", "The formation energy is relative to orthorhombic S₈, solid I₂ and O₂ molecules.", "The crystal lies 8 meV per atom above another structure of this formula, one from the Materials Project in space group P2_1/c, whose strongest bonds, judged by their lengths, form chains. That structure has a formation energy of −0.808 eV per atom and 13.6 Å³ per atom, and is listed with 60 atoms in its primitive cell. On its own mesh of k-points, that structure's gap is 3.3 eV in r²SCAN+rVV10. The Materials Project or the COD lists a sample in that space group.", "The relaxed crystal is itself among the listed phases, one from the Materials Project, and the Materials Project or the COD lists a sample in its space group.", "No moments survive from a start with parallel spins.", "The band gap is indirect, from a point near k = (0, 0.43, 0) to the zone-boundary point k = (0, 0.5, 0.5). The least direct gap lies at the zone-boundary point k = (0, 0.5, 0.5). Here k is in the reciprocal axes of the conventional cell.", "Its band edges weren't searched for again with spin–orbit coupling, so its gap with that may be too wide."]}, "run_times": {"relaxation_and_ground_state": ["The learned potential PET-MAD, first guess at the structure, which DFT may not use (60 atoms): 20 s on 4 vCPUs (AMD EPYC).", "r²SCAN+rVV10 single point, 2 runs (60 atoms): 18 s (42 k-points) and 29 s (12 k-points, spin-polarised) on 16 vCPUs (AMD EPYC).", "r²SCAN+rVV10 single point (60 atoms, 8 k-points): 26 s on 4 vCPUs (AMD EPYC).", "r²SCAN+rVV10 relaxation (60 atoms, 12 k-points, 11 steps): 48 s on 16 vCPUs (AMD EPYC).", "r²SCAN+rVV10 single point with band energies, 3 runs (60 atoms, 12 k-points): from 40 s (bands at 37 k-points) to 41 s (bands at 22 k-points) on 16 vCPUs (AMD EPYC), summing to 2.0 min.", "r²SCAN+rVV10+SOC single point with band energies (60 atoms, 8 k-points, bands at 14 k-points): 87 s on 16 vCPUs (AMD EPYC).", "Together these used 84 vCPU-minutes."]}}